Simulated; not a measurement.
{"formula": "RuIr2Ga3", "space_group": "Cmmm", "property": "optical response and colour of a metal", "method": {"name": "r²SCAN", "program": "dft", "known_error": "In our tests on 21 metals, its reflectance near 633 nm missed the measured one by 4 percentage points in the median, but by 19 to 28 in copper, TiN and AuAl₂, and in an earlier test by 38 in VN."}, "notes": ["The spectrum is that of independent particles, without local fields or spin–orbit coupling. The free electrons' damping isn't calculated, but taken as 0.1 eV. The transitions between bands are smeared by 0.1 eV, and their lifetimes, which would smooth peaks and dips, are left out.", "A reflectance is a flat surface's at normal incidence, and the colour is that of its mirror reflection in daylight. They and ε are means over polarisations. The film is free-standing and has that mean ε, and the sunlight is AM1.5G. The sphere is far smaller than the wavelength, and a value for a range is a mean over photon energy.", "The lowest plasmon is taken as the first energy at which ε₁ rises through zero with an ε₂ under 2, or under 5 if that zero is sharp. The strongest peak of energy loss can lie far higher. Over 8 eV ε₁ often grazes zero, so the plasmon can be many eV wide, and another zero could have counted. Its energy hasn't been tested against measurement."], "values": {"unscreened_plasma_energy_of_free_electrons_eV": 5.85, "least_unscreened_plasma_energy_over_polarisations_eV": 5.67, "polarisation_of_plasmon_and_onset": "none, as they are those of the mean ε", "lowest_plasmon_eV": 19.83, "interband_onset_eV": null, "reflectance_percent": {"450 nm": 43, "550 nm": 43, "633 nm": 44, "650 nm": 44}, "permittivity_at_633_nm": {"ε1": 3.6, "ε2": 14}, "interband_ε2": {"0.5 eV": 29, "0.75 eV": 16, "1 eV": 11, "1.25 eV": 11, "1.5 eV": 12, "2 eV": 13, "3 eV": 13, "5 eV": 6.9}, "colour_CIELAB": {"L*": 71, "a*": 1, "b*": -1, "C*": 1}, "sunlight_absorbed_by_an_opaque_piece_percent": 46, "daylight_through_a_10_nm_film_percent": 32, "width_of_hyperbolic_range_eV": 0.0, "absorption_of_a_small_sphere_in_water_um2_per_um3": {"400 to 700 nm": 15, "700 to 1350 nm": 9.1}, "mean_interband_ε2_from_800_to_2500_nm": 14}, "structure": {"cell": {"a": 4.257, "b": 12.779, "c": 6.023}, "sites": [["Ru", "4i", 0, 0.3349, 0], ["Ir", "2a", 0, 0, 0], ["Ir", "2d", 0, 0, 0.5], ["Ir", "4j", 0, 0.3348, 0.5], ["Ga", "4l", 0, 0.5, 0.2454], ["Ga", "8n", 0, 0.1688, 0.2433]], "relaxed_in": "r²SCAN", "starting_structure": "a calculated one from the Alexandria database"}, "ground_state": {"method": "r²SCAN", "program": "dft", "energy_above_hull_meV_per_atom": 4, "magnetic_order": "none"}, "notes_on_the_results": {"notes": ["The free electrons' plasma energy is 5.85 eV (6.0 along a, 5.7 along b and 5.8 along c). The mean ε₁ first rises through zero at 1.56 eV, but with an ε₂ of 13 that is too damped to count as a plasmon. The lowest zero that is sharp, or has little loss, is the plasmon at 19.83 eV.", "Up to 8 eV, the mean ε₂ of the transitions between bands has a local peak of 14 at 2.6 eV. It is already over 1 at 0.3 eV, the lowest energy that is looked at, so no onset is given. A clear window, in which it stays under 1 just above the plasmon, is looked for only where the plasmon lies under 5 eV.", "At 633 nm, depending on the polarisation, it reflects 44% along a, 45% along b and 41% along c, a contrast of 4 points.", "Between 0.5 and 5 eV, a small sphere of it in water absorbs with its most prominent peak at 4.91 eV, where its cross-section for each volume is 53 μm² per μm³ and ε is 0.94 + 7.0i. The sphere's plasmon needs ε₁ near −3.5 and a small ε₂.", "From 4.25 eV to 4.69 eV, ε₁ is negative for one polarisation and positive for another, and that is the widest of several such stretches. But to count as hyperbolic it has to be larger in size than ε₂ in both, and no such range is 0.05 eV wide. Within that stretch it comes nearest at 4.45 eV, where ε is 0.50 + 10i along a, 0.52 + 10i along b and −0.50 + 9.8i along c."]}, "run_times": {"this_property": ["r²SCAN single point with independent-particle optics (12 atoms, 420 k-points, 172 bands, k·p interpolation between the k-points): 3.9 min on 4 vCPUs (AMD EPYC)."]}}